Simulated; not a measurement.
{"formula": "CuCoS2", "space_group": "P2_1/m", "property": "band gap", "method": {"name": "HSE06, without phonons or spin–orbit coupling, but for the values that name the coupling", "program": "dft", "known_error": "In our tests on eight compounds of Cr, Fe, Co or Ni without moments, HSE06's gap was always wider than the measured one, by 0.5 to 2.3 eV, about as much as it lay above plain r²SCAN's."}, "notes": ["If this gap lies between the filled and the empty d levels of Co, HSE06 may overstate it, since in pyrite it sets such levels over 1 eV farther apart than GW does (Zhang and Jiang, 2021, Front. Chem. 9, 747972).", "HSE06's band edges were sought on its k-mesh, at points where the ground state's bands lie at or near their edges, and where its own levels pointed to a narrower gap. So a place that symmetry doesn't fix is usually taken from those bands, and is only rough.", "Coordinates of k are in the reciprocal axes of the conventional cell."], "structure": {"cell": {"a": 5.817, "b": 3.355, "c": 6.847, "beta": 106.46}, "sites": [["Cu", "2e", 0.1996, 0.25, 0.0021], ["Co", "2e", 0.7503, 0.25, 0.4941], ["S", "2e", 0.1367, 0.25, 0.6774], ["S", "2e", 0.3528, 0.25, 0.3268]], "relaxed_in": "r²SCAN", "starting_structure": "a calculated one from the Alexandria database"}, "values": {"band_gap_eV": 1.28, "gap_type": "indirect", "valence_top_at": "zone-boundary point k = (0, 0, 0.5)", "conduction_bottom_at": "near k = (0.45, 0, −0.06)", "least_direct_gap_eV": 1.97, "least_direct_gap_at": "zone-boundary point k = (0, 0, 0.5)", "band_gap_with_spin_orbit_eV": 1.26}, "ground_state": {"method": "r²SCAN", "program": "dft", "energy_above_hull_meV_per_atom": 58, "band_gap_eV": 0.54, "magnetic_order": "none"}, "notes_on_the_results": {"notes": ["The gap with spin–orbit coupling is HSE06's, less the 0.02 eV that the coupling takes from the gap in r²SCAN on this structure."]}, "run_times": {"this_property": ["HSE06 single point with band energies (8 atoms, 120 k-points, bands at 8 k-points): 18 s on 16 vCPUs (AMD EPYC).", "r²SCAN+SOC single point with band energies (8 atoms, 120 k-points, with a search for the band edges over many further k-points): 13 s on 16 vCPUs (AMD EPYC).", "Together these used 8.3 vCPU-minutes.", "Of these, the runs added for a study of the band edges with spin–orbit coupling (methods run: r²SCAN+SOC) used 3.5 vCPU-minutes.", "A calculation may also rest on runs that weren't added for it."]}}